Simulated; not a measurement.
{"formula": "BaFe2OS2", "space_group": "Pmmn", "property": "orbital make-up of the electronic states", "method": {"name": "r²SCAN, with Löwdin's projections of the states", "program": "our DFT code", "known_error": "In our tests on 61 crystals, our DFT code and VASP agreed within 0.05 eV on a centre and 1 point on a share nine times in ten, but another choice of orbitals often changes a share by 10 to 60% of itself, and typically moves a centre by 0.1 eV, or by 0.3 for an early metal's d and 0.7 for a metal's p."}, "notes": ["Our DFT code projects the states on free atoms' orbitals, made orthogonal by Löwdin's method, and our own script averages over energy, so counts and shares are approximate.", "A shell's centre is the mean energy of the middle 80% of its filled states, over all its element's atoms, and its marks are the means around their 10% and 90% points. Its count includes its share of the bonds, so a formally empty shell has one too.", "What a shell has below the lowest energy that is counted, as in the 2s bands of N, O and F, is left out, so its count can be short.", "Energies are from the valence-band top, and states are counted down to −12 eV, or −17 for Ba 5p. A shell may have gaps between its marks, so its centre is a mean and needn't be a level. Weight in a distant band can pull a mark far out, and the centre too.", "The shares of the highest filled and the lowest empty state are means over any states that are degenerate with them. Those within 0.3 eV can differ, since a flatter band nearby can outweigh that state.", "The rest of the states lies in shells that aren't named, such as most elements' outer s, or in no orbital, as between the atoms. Most metals' empty p shells aren't projected on, so their neighbours' counts and shares take in part of that weight.", "The empty d shell of Ba is projected on for the shares, and not for the counts.", "The d shell of Ba is wide enough to take in part of the neighbours' states, so its weight in the filled states can be too high.", "These states are calculated without spin–orbit coupling, which would split Ba 5p.", "The remaining notes are on the crystal's structure and ground state.", "r²SCAN can choose the wrong magnetic order, or give one to a crystal that really has none.", "r²SCAN puts the magnetic metals Cr, Fe and Co too low in energy beside many of their compounds, so this crystal's energy above the hull may be too high."], "caution": "The crystal's structure or ground state is in some doubt; see the notes after the results.", "values": {"filled_shells": {"Ba 5p": {"electrons_per_atom": 5.9, "centre_eV": -13.26, "lower_mark_eV": -14.3, "upper_mark_eV": -12.4}, "Fe 3d": {"electrons_per_atom": 6.4, "centre_eV": -3.4, "lower_mark_eV": -5.7, "upper_mark_eV": -0.8}, "O 2p": {"electrons_per_atom": 5.1, "centre_eV": -4.81, "lower_mark_eV": -6.6, "upper_mark_eV": -2.4}, "S 3p": {"electrons_per_atom": 5.0, "centre_eV": -4.13, "lower_mark_eV": -5.7, "upper_mark_eV": -1.9}}, "shares_within_0.3_eV_of_the_valence_band_top_percent": {"Fe 3d": 81, "S 3p": 9, "Ba 5d": 3, "O 2p": 2, "the rest": 5}, "shares_within_0.3_eV_of_the_conduction_band_bottom_percent": {"Fe 3d": 80, "S 3p": 8, "Ba 5d": 3, "O 2p": 3, "the rest": 6}, "shares_of_the_highest_filled_state_percent": {"Fe 3d": 85, "S 3p": 8, "O 2p": 3, "Ba 5d": 1, "the rest": 4}, "shares_of_the_lowest_empty_state_percent": {"Fe 3d": 79, "Ba 5d": 8, "S 3p": 5, "O 2p": 2, "the rest": 6}}, "structure": {"origin_choice": 2, "cell": {"a": 3.956, "b": 9.447, "c": 6.528}, "sites": [["Ba", "2a", 0.25, 0.25, 0.011], ["Fe", "4e", 0.25, 0.5729, 0.3872], ["O", "2b", 0.25, 0.75, 0.2607], ["S", "4e", 0.25, 0.5405, 0.7374]], "relaxed_in": "r²SCAN", "starting_structure": "a calculated one from the Materials Project"}, "ground_state": {"method": "r²SCAN", "program": "our DFT code", "energy_above_hull_meV_per_atom": 16, "magnetic_order": "antiferromagnetic"}, "notes_on_the_results": {"notes": ["The highest energy at which Ba 5p holds most of the states is −12.59 eV, and the next band begins 5.75 eV above that.", "The remaining notes are on the crystal's structure and ground state.", "In its magnetic order, a distortion strains the crystal by up to 0.8% and shifts atoms by up to 0.04 Å, which is averaged out in the structure that is given.", "Without a U, the gap in r²SCAN of a compound with moments on an open d shell can be several times too narrow."]}, "run_times": {"this_property": ["Our DFT code, r²SCAN single point with density of states, 2 runs (24 atoms, 60 k-points, 378-point k-mesh for the density of states, spin-polarised): 90 to 96 s each on 16 vCPUs (AMD EPYC).", "Of these, the runs added for the analysis of the shells (methods run: r²SCAN) used 26 vCPU-minutes.", "Of these, the runs added for the analysis of the band edges (methods run: r²SCAN) used 24 vCPU-minutes.", "A calculation may also rest on runs that weren't added for it."]}}